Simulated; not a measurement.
{"formula": "Sc2WO6", "space_group": "P4_2/mnm", "property": "vacancy", "of": {"defect": "O vacancy", "site": ["O", "4f", 0.2875, 0.2875, 0], "charge": 0}, "method": {"name": "r²SCAN supercell, relaxed in a fixed cell", "program": "dft", "known_error": "In 25 pure metals the vacancy's energy was 0.3 eV from the measured one on average and up to 1.1 eV off, and O's in twelve oxides 0.8 eV and up to 1.9; no alloy or metallic compound was checked, and of magnetic compounds only two oxides, whose O vacancies were 0.3 and 0.9 eV too high."}, "notes": ["It is in a supercell of 90 atoms that repeats every 10.5 Å.", "In the compound the chemical potential of O is at most its element's, and wherever it is lower, the vacancy costs less by as much.", "Only the neutral defect was calculated, though in a crystal with a gap a charged one may cost less.", "An element's sites are numbered in the order in which the structure lists them.", "The values leave out spin–orbit coupling.", "The remaining notes are on the crystal's structure and ground state.", "The gap in r²SCAN is typically 20 to 30% too narrow, by our tests.", "With spin–orbit coupling a gap in r²SCAN is usually too narrow, so it needn't be nearer the real one than the gap without."], "values": {"formation_energy_with_its_atom_put_in_its_element_eV": 6.03, "the_same_with_no_atom_moved_eV": 6.8, "element_as": "O₂ molecules", "change_of_net_moment_muB": 2.0}, "structure": {"cell": {"a": 4.755, "c": 9.333}, "sites": [["Sc", "4e", 0, 0, 0.3336], ["W", "2a", 0, 0, 0], ["O", "4f", 0.2875, 0.2875, 0], ["O", "8j", 0.3102, 0.3102, 0.347]], "relaxed_in": "r²SCAN", "starting_structure": "a calculated one from the Alexandria database"}, "ground_state": {"method": "r²SCAN", "program": "dft", "energy_above_hull_meV_per_atom": 9, "magnetic_order": "none"}, "notes_on_the_results": {"notes": ["Of the sites that DFT relaxed, the cheapest is O1.", "Relaxing moves the nearest atoms: 1 W by 0.39 Å outwards; 2 Sc by 0.28 Å outwards on average.", "The crystal's gap in r²SCAN is 2.91 eV, and the vacancy leaves 2.0 electrons in levels about 0.2 eV under the conduction band. In so small a cell, the vacancy's energy can lie 0.5 eV from a lone one's.", "A learned potential (PET-OMat) gave DFT its first guesses, and found no other low minimum by pushing the atoms around this vacancy. From the undistorted crystal, DFT reached the same energy. Also relaxed: O2, 0.26 eV higher (its largest move is O's 0.19 Å and its highest filled level lies about 2.5 eV above the valence band).", "The remaining notes are on the crystal's structure and ground state.", "The crystal lies 9 meV per atom above another structure of this formula, one built by analogy with a form of Sc₂TeO₆, in space group P321."]}, "run_times": {"this_property": ["The learned potential PET-OMat, relaxations of a supercell with a vacancy (89 atoms, 2 defect positions): 83 s on 16 vCPUs (Intel Xeon).", "r²SCAN relaxation in a fixed cell, 7 runs (8 k-points): from 47 s (90 atoms, 6 steps) to 4.0 min (89 atoms, spin-polarised, 11 steps) on 16 vCPUs (AMD EPYC), summing to 16 min.", "r²SCAN single point, 15 runs (89 atoms, spin-polarised): from 49 s to 2.3 min (both of those: 8 k-points) on 16 vCPUs (AMD EPYC), summing to 20 min.", "r²SCAN single point, 2 runs (18 atoms): 14 s (40 k-points) and 23 s (90 k-points) on 4 vCPUs (AMD EPYC).", "Together these used 10 vCPU-hours.", "Its runs, timed or not, include those on the perfect crystal, but not any shared ones behind its element's energy."]}}